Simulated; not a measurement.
{"formula": "Cs2NaMnO4", "space_group": "P2_1/m", "property": "magnetic ground state among collinear orders", "method": {"name": "r²SCAN+U (U = 1.7 eV on Mn)", "program": "dft", "known_error": "On oxides and halides with a U in our tests, it told rightly whether a magnet has a net moment or is an antiferromagnet in 158 of 184, missed measured ordered moments by 0.3 μB on average, and gave an order to 10 of 11 that really have none. Its competing phases and elements may have used any of our builds. Put on one zero, their energies agreed within 0.13 meV per atom in nine of ten, but about one magnetic run in fifty ended in another state."}, "notes": ["The moments are spins alone, and a site's is that within a sphere whose radius is about 0.4 of its atom's shortest bond.", "In our tests on oxides, the gap in r²SCAN with a U missed measured ones by 0.5 eV on average, and was about as often too wide as too narrow."], "caution": "Some of these results are doubtful; see the notes after them.", "values": {"magnetic_order": "ferromagnetic", "kind_of_order_is_decided_in_this_method": false, "net_moment_μB_per_formula_unit": 2.0, "magnetisation_T": 0.15, "site_moments_μB": {"Mn": 1.54}, "list_of_orders": [{"order": "spins opposed in half of the Mn–Mn pairs at 5.70 Å, half at 5.73 Å and 1/4 at 6.03 Å", "energy_meV_per_magnetic_atom": -0.2}, {"order": "spins opposed in none of the Mn–Mn pairs at 5.70 Å, all at 5.73 Å and none at 6.03 Å", "energy_meV_per_magnetic_atom": -0.2}, {"order": "parallel spins", "energy_meV_per_magnetic_atom": 0}, {"order": "spins opposed in half of the Mn–Mn pairs at 5.70 Å, half at 5.73 Å and 3/4 at 6.03 Å", "energy_meV_per_magnetic_atom": 0.0}, {"order": "spins opposed in all of the Mn–Mn pairs at 5.70 Å, all at 5.73 Å and half at 6.03 Å", "energy_meV_per_magnetic_atom": 0.2}]}, "structure": {"cell": {"a": 6.035, "b": 6.133, "c": 8.253, "beta": 92.79}, "sites": [["Cs", "2e", 0.1503, 0.25, 0.182], ["Cs", "2e", 0.6993, 0.25, 0.4904], ["Na", "2e", 0.6287, 0.25, 0.973], ["Mn", "2e", 0.2071, 0.25, 0.7589], ["O", "2e", 0.199, 0.25, 0.5545], ["O", "2e", 0.9451, 0.25, 0.8253], ["O", "4f", 0.3468, 0.0276, 0.8332]], "relaxed_in": "r²SCAN+U (U = 1.7 eV on Mn)", "starting_structure": "a guess, made by putting other elements into another crystal's structure, and relaxing or resizing it with learned potentials"}, "ground_state": {"method": "r²SCAN+U", "program": "dft", "energy_above_hull_meV_per_atom": 0}, "notes_on_the_results": {"notes": ["By their coarse meshes of k-points, the list's energies can be several meV off.", "The lowest orders that were compared lie within 1 meV per magnetic atom of each other, so in this method the crystal would order only below about 10 K, if at all, unless other pairs of spins couple more strongly.", "The magnetic order is undecided, since the lowest states are too close to rank with confidence. One of them has opposed spins and no net moment, and the values are for another.", "No state is clearly lower than this one, of those found from 11 collinear starts. The list's distances and energies, per Mn, are from rougher runs with fewer k-points, on the structure relaxed from parallel spins. With the full k-points, and relaxed only where that promised a gain, the best other state lies 0.2 meV per Mn lower. That is so slight that parallel spins are shown by convention. The gap depends on the order: in r²SCAN+U and on the same k-points, another state, with opposed spins and no net moment, has a gap that is 0.14 eV wider. In the rougher runs, an opposed order at 0.0 meV per Mn has a gap in r²SCAN+U that is 0.20 eV wider than parallel spins'. The list leaves out further states, from +0.3 up.", "The electrons with a U may settle in several states, and this is the lowest that a search found in this cell."]}}